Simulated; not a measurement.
{"formula": "RbZn4(BO3)3", "space_group": "P2/c", "property": "Seebeck coefficient against doping and temperature", "of": {"carriers": "electrons"}, "method": {"name": "Boltzmann equation at a constant relaxation time, on r²SCAN's bands with spin–orbit coupling", "program": "The DFT code and BoltzTraP2 26.3.1", "known_error": "In our only tests with gaps over 1 eV in r²SCAN, on three oxides and TiCoSb, whose gaps reach 2.2 eV, it fell short of all 14 measured coefficients, typically by a third. Our checks add no k-points between the lines that a note describes, so a value can occasionally be off by several times what they show, above all where many bands cross near an edge, as in a supercell."}, "notes": ["Each mass is that of one parabolic band with as many electrons and the same conductivity or Seebeck coefficient.", "The values without an axis are for grains of all orientations side by side. In so low a symmetry the axes are the conductivity's principal ones, which are found anew at each doping and temperature.", "While one sign of carrier conducts, the coefficient depends on how the relaxation time changes with energy, and not on its length. The second set of values has scattering in proportion to the density of states, which in doped crystals missed measurements by more, nearly always falling short, and sometimes had the wrong sign.", "The highest power factor is sought among the dopings of 10¹⁷ to 10²¹ per cm³ that give the coefficient the carriers' own sign, and leave the Fermi level within 0.5 eV of the gap.", "Doping only moves the Fermi level in the static crystal's bands, which is crude at 10²¹ per cm³. Phonon drag and polarons are left out, and whether the crystal can be so doped or so heated isn't calculated.", "The remaining notes are on the crystal's structure and ground state.", "The gap in r²SCAN is typically 20 to 30% too narrow, by our tests."], "caution": "Some of these results are doubtful; see the notes after them.", "structure": {"cell": {"a": 6.854, "b": 5, "c": 12.696, "beta": 92.46}, "sites": [["Rb", "2e", 0, 0.2289, 0.25], ["Zn", "4g", 0.209, 0.3348, 0.5609], ["Zn", "4g", 0.487, 0.1494, 0.1246], ["B", "2f", 0.5, 0.6538, 0.25], ["B", "4g", 0.1897, 0.1531, 0.9535], ["O", "2f", 0.5, 0.3773, 0.25], ["O", "4g", 0.0436, 0.2525, 0.8914], ["O", "4g", 0.2628, 0.1057, 0.4381], ["O", "4g", 0.2737, 0.2956, 0.0378], ["O", "4g", 0.4065, 0.2087, 0.669]], "relaxed_in": "r²SCAN", "starting_structure": "a measured one from the Crystallography Open Database"}, "values": {"net_doping_per_cm3": [1e+18, 1e+19, 1e+20, 1e+21], "seebeck_coefficient_microvolt_per_K": {"300 K": [-397, -207, -66, null], "600 K": [-487, -292, -120, null], "900 K": [-541, -344, -161, null]}, "seebeck_coefficient_with_scattering_by_density_of_states_microvolt_per_K": {"300 K": [-352, -166, -42, null], "600 K": [-440, -246, -84, null], "900 K": [-492, -296, -119, null]}, "seebeck_coefficient_by_axis_microvolt_per_K": {"best conducting": {"300 K": [-398, -207, -66, null], "600 K": [-488, -293, -121, null], "900 K": [-542, -345, -162, null]}, "second": {"300 K": [-397, -207, -65, null], "600 K": [-487, -292, -119, null], "900 K": [-540, -344, -161, null]}, "third": {"300 K": [-397, -207, -65, null], "600 K": [-487, -292, -119, null], "900 K": [-540, -343, -160, null]}}, "conductivity_over_relaxation_time_1e18_per_ohm_m_s": {"300 K": [0.059, 0.58, 5.6, null], "600 K": [0.057, 0.57, 5.5, null], "900 K": [0.056, 0.56, 5.4, null]}, "conductivity_over_relaxation_time_by_axis_1e18_per_ohm_m_s": {"best conducting": {"300 K": [0.061, 0.61, 5.9, null], "600 K": [0.06, 0.6, 5.9, null], "900 K": [0.059, 0.59, 5.8, null]}, "second": {"300 K": [0.061, 0.61, 5.8, null], "600 K": [0.06, 0.59, 5.8, null], "900 K": [0.058, 0.58, 5.6, null]}, "third": {"300 K": [0.054, 0.53, 5.1, null], "600 K": [0.052, 0.52, 5.0, null], "900 K": [0.051, 0.5, 4.9, null]}}, "fermi_level_above_the_conduction_band_bottom_eV": {"300 K": [-0.05, 0.02, 0.16, null], "600 K": [-0.16, -0.04, 0.15, null], "900 K": [-0.29, -0.11, 0.12, null]}, "conductivity_mass_in_electron_masses": {"300 K": [0.48, 0.48, 0.5, null], "600 K": [0.49, 0.49, 0.51, null], "900 K": [0.5, 0.51, 0.52, null]}, "seebeck_mass_in_electron_masses": {"300 K": [0.47, 0.47, 0.48, null], "600 K": [0.48, 0.48, 0.48, null], "900 K": [0.48, 0.48, 0.49, null]}, "highest_power_factor_over_relaxation_time_1e10_W_per_m_K2_s": {"300 K": 2.9, "600 K": 8.0, "900 K": 14}, "doping_at_that_power_factor_per_cm3": {"300 K": 3e+19, "600 K": 8e+19, "900 K": 1e+20}, "seebeck_coefficient_at_that_power_factor_microvolt_per_K": {"300 K": -130, "600 K": -132, "900 K": -135}, "gap_of_these_bands_eV": 3.44}, "ground_state": {"method": "r²SCAN", "program": "dft", "energy_above_hull_meV_per_atom": 4, "magnetic_order": "none"}, "notes_on_the_results": {"notes": ["The bands have a gap of 3.44 eV, against a gap of 3.44 eV without spin–orbit coupling.", "The sums count the calculated bands' states within 1.2 eV of the band edges, with BoltzTraP2's limit on the Fermi function's argument (fd._FD_XMAX) set to 60. For the second set, our script finds the mean squared velocity at each energy in bins of 0.005 meV, on up to eight randomly shifted k-meshes.", "BoltzTraP2 interpolated the bands from 946 k-points that symmetry leaves distinct, and misses further points near the edges by about 1 meV. The crystal's lattice planes lie up to 12.7 Å apart, so each k-point near a band edge was put on a line of 16 across the zone, at right angles to those planes. As a check, the sums were repeated with lines of half as many, and with a Fourier series that is smoother from one line to the next, each time with other random shifts. That changes the given tables of Seebeck coefficients and conductivities by 1% or less, with a coefficient's size taken as at least 86 μV/K and at most 500.", "A null Seebeck coefficient at one doping is where the Fermi level would lie over 0.5 eV beyond the gap, which wasn't calculated."]}, "run_times": {"this_property": ["r²SCAN+SOC single point with band energies, 3 runs (34 atoms, 24 k-points): from 71 s (bands at 35 k-points) to 3.1 min (bands at 169 k-points) on 16 vCPUs (Intel Xeon), summing to 6.0 min.", "r²SCAN+SOC single point with band energies, 5 runs (34 atoms, 24 k-points, bands at 146 k-points): 94 s to 11 min each on 16 vCPUs (Intel Xeon), summing to 26 min.", "BoltzTraP2, band interpolation and Boltzmann transport, 3 runs (34 atoms, 14 bands): from 18 s (479 irreducible k-points) to 37 s (946 irreducible k-points) on 4 vCPUs (AMD EPYC), summing to 80 s.", "Together these used 8.6 vCPU-hours."]}}